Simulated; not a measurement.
{"formula": "HoSe2", "space_group": "P4/nmm", "property": "electric field gradients and quadrupole couplings", "method": {"name": "r²SCAN", "program": "our DFT code", "known_error": "In our tests on 74 crystals, 83 quadrupole couplings of various elements lay typically 10% from the measured ones, and within 25% four times in five, though small ones can be far off."}, "notes": ["The gradients are for atoms at rest. Vzz is the tensor's principal value of largest size. A site's number counts its element's sites in the structure's order.", "In our tests on five metals of lanthanides with 4f in the core, each relaxed in both codes, our DFT code's and VASP's gradients at atoms other than the lanthanide and Pt differed by up to a quarter, and small ones and their asymmetries by more.", "The remaining notes are on the crystal's structure and ground state.", "A real form can lie above another if it is made at high pressure or temperature. DFT can also misrank two forms, as r²SCAN puts rutile above anatase, and hcp Co above bcc.", "Ho is calculated as trivalent, with its 4f electrons held in the core, so their moment and levels are left out. Its PAW file is pslibrary's, regenerated with an added f projector that was set by agreement with VASP."], "values": {"sites": {"Ho": {"Vzz_1e21_V_per_m2": null}, "Se1": {"Vzz_1e21_V_per_m2": -22.3, "asymmetry": 0.0, "Vzz_axis": "along c"}, "Se2": {"Vzz_1e21_V_per_m2": -6.99, "asymmetry": 0.0, "Vzz_axis": "along c (towards a neighbouring Ho)"}}}, "structure": {"origin_choice": 2, "cell": {"a": 4.048, "c": 8.239}, "sites": [["Ho", "2c", 0.25, 0.25, 0.2731], ["Se", "2a", 0.75, 0.25, 0], ["Se", "2c", 0.25, 0.25, 0.6303]], "relaxed_in": "r²SCAN", "starting_structure": "a calculated one from the Materials Project"}, "ground_state": {"method": "r²SCAN", "program": "our DFT code", "energy_above_hull_meV_per_atom": 49, "magnetic_order_without_4f_moments": "none"}, "notes_on_the_results": {"notes": ["In 10²¹ V/m², Vzz comes out as −3.77 (asymmetry 0.00) at Ho. That isn't given as a value, since the 4f electrons are frozen as a round shell, which leaves out their own gradient.", "By Löwdin's projections, Se1's p orbital along the axis of Vzz holds 1.60 electrons, and the two across it 1.35 each on average; Se2's p orbital along the axis of Vzz holds 1.62 electrons, and the two across it 1.55 each on average. These counts move charge from anions to cations, so they compare only between sites with like neighbours, and to about 0.03 electron. In our tests such counts followed large changes of a gradient, but not always those of about 10%.", "The remaining notes are on the crystal's structure and ground state.", "Another structure of this formula, one built by analogy with a form of PmSe₂, in space group P2_1/c, lies 17 meV per atom below the crystal."]}, "run_times": {"this_property": ["Our DFT code, r²SCAN single point with electric field gradients (6 atoms, 2,744 k-points): 10 s on 16 vCPUs (AMD EPYC).", "Our DFT code, r²SCAN single point with electric field gradients (6 atoms, 1,352 k-points): 21 s on 4 vCPUs (AMD EPYC).", "Our DFT code, r²SCAN single point (6 atoms, 648 k-points): 16 s on 4 vCPUs (AMD EPYC).", "Together these used 5.1 vCPU-minutes."]}}